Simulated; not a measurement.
{"series": "Exchange of hydroxide, oxide or water for C₃H₄O₄, to give Ge(IV) with n × malonate, at a net charge of 0", "what_changes": "the number of ligands, n", "about": "These values are gathered from the members' own records, and the series may have further members that aren't given here. A pair of members is compared in the methods that have both. The methods disagree on it if two put it in opposite orders, each by more than any stated margin, and it's otherwise too close to tell if one is within that margin. Signs are counted likewise. A percentage is null where the mean size is within the margin. Agreement between methods doesn't show that they're right.", "quantities": [{"quantity": "log₁₀ K of exchange, with 12 outer waters", "methods_and_checks": ["Single points in def2-TZVPD and SMD water, with any CCSD(T) in a local approximation (DLPNO) and near its basis limit, on B3LYP-D4's structures and vibrations of the lowest forms that a learned potential proposed, at 25 °C. Any CCSD(T) has ωB97M-V's outer waters. All methods share their arrangements, which scatter by about 6 kJ/mol a solute, so small differences between members may be chance. We found too few measured constants of this sort to check it. As a rough guide, this is the check of our binding constants. Against 553 binding constants that were measured, or follow from measured constants, ωB97M-V's values with 12 outer waters were 2.5 powers of ten off on average (50% of their mean size), with a mean error of +1.8."], "members": [{"member": "n = 1", "note": "[Ge(OH)₄] + C₃H₄O₄ ⇌ [Ge(C₃H₃O₄)(OH)₃(H₂O)].", "ωB97M-V": -0.7, "PBE0-D3(BJ)": -2.2, "r²SCAN-D4": -0.5}, {"member": "n = 2", "note": "[Ge(C₃H₃O₄)(OH)₃(H₂O)] + C₃H₄O₄ ⇌ [Ge(C₃H₂O₄)₂(H₂O)₂] + 2 H₂O.", "ωB97M-V": 5.4, "PBE0-D3(BJ)": 4.3, "r²SCAN-D4": 3.9}], "agreement": {"margin": 0.5, "all methods": {"on_each_member's_sign": {"agree": 1, "disagree": 0, "too_close_to_tell": 1}, "on_each_pair's_order": {"agree": 1, "disagree": 0}}, "PBE0-D3(BJ) against ωB97M-V": {"on_each_member's_sign": {"agree": 2, "disagree": 0}, "on_each_pair's_order": {"agree": 1, "disagree": 0}, "mean_difference": -1.3, "mean_absolute_difference_as_percent_of_the_mean_size": 42.6, "mean_absolute_difference_in_changes_between_members_as_percent_of_their_mean_size": 6.6}, "r²SCAN-D4 against ωB97M-V": {"on_each_member's_sign": {"agree": 1, "disagree": 0, "too_close_to_tell": 1}, "on_each_pair's_order": {"agree": 1, "disagree": 0}, "mean_difference": -0.65, "mean_absolute_difference_as_percent_of_the_mean_size": 27.9, "mean_absolute_difference_in_changes_between_members_as_percent_of_their_mean_size": 27.9}}}, {"quantity": "log₁₀ K of exchange, with no outer waters", "methods_and_checks": ["Single points in def2-TZVPD and SMD water, with any CCSD(T) in a local approximation (DLPNO) and near its basis limit, on B3LYP-D4's structures and vibrations of the lowest forms that a learned potential proposed, at 25 °C. Each species' form was chosen by ωB97M-V, allowing for outer waters, and so needn't be its lowest without them, or in another method. We found too few measured constants of this sort to check it. As a rough guide, this is the check of our binding constants. Against 553 binding constants that were measured, or follow from measured constants, ωB97M-V's values with no outer waters were 9.3 powers of ten off on average (185% of their mean size), with a mean error of +9.3."], "members": [{"member": "n = 1", "note": "[Ge(OH)₄] + C₃H₄O₄ ⇌ [Ge(C₃H₃O₄)(OH)₃] + H₂O.", "ωB97M-V": -2.3, "PBE0-D3(BJ)": -2.6, "r²SCAN-D4": -2.5, "LC-ωPBE-D3(BJ)": -2.5, "CCSD(T)": -2.6}, {"member": "n = 2", "note": "[Ge(C₃H₃O₄)(OH)₃] + C₃H₄O₄ ⇌ [Ge(C₃H₂O₄)₂(H₂O)₂] + H₂O.", "ωB97M-V": -2.7, "PBE0-D3(BJ)": -2.9, "r²SCAN-D4": -1.2, "LC-ωPBE-D3(BJ)": -2.7}], "agreement": {"margin": 0.5, "all methods": {"on_each_member's_sign": {"agree": 2, "disagree": 0}, "on_each_pair's_order": {"agree": 0, "disagree": 0, "too_close_to_tell": 1}}, "PBE0-D3(BJ) against ωB97M-V": {"on_each_member's_sign": {"agree": 2, "disagree": 0}, "on_each_pair's_order": {"agree": 0, "disagree": 0, "too_close_to_tell": 1}, "mean_difference": -0.25, "mean_absolute_difference_as_percent_of_the_mean_size": 10.0, "mean_absolute_difference_in_changes_between_members_as_percent_of_their_mean_size": null}, "r²SCAN-D4 against ωB97M-V": {"on_each_member's_sign": {"agree": 2, "disagree": 0}, "on_each_pair's_order": {"agree": 0, "disagree": 0, "too_close_to_tell": 1}, "mean_difference": 0.65, "mean_absolute_difference_as_percent_of_the_mean_size": 34.0, "mean_absolute_difference_in_changes_between_members_as_percent_of_their_mean_size": null}, "LC-ωPBE-D3(BJ) against ωB97M-V": {"on_each_member's_sign": {"agree": 2, "disagree": 0}, "on_each_pair's_order": {"agree": 0, "disagree": 0, "too_close_to_tell": 1}, "mean_difference": -0.1, "mean_absolute_difference_as_percent_of_the_mean_size": 4.0, "mean_absolute_difference_in_changes_between_members_as_percent_of_their_mean_size": null}}}, {"quantity": "the product's shortest bond from the centre to that ligand, in Å", "methods_and_checks": ["B3LYP-D4 in C-PCM water, with no outer waters. Each species' form was chosen by ωB97M-V, allowing for outer waters, and so needn't be its lowest without them, or in another method."], "members": [{"member": "n = 1", "note": "In [Ge(C₃H₃O₄)(OH)₃].", "B3LYP-D4": 1.833}, {"member": "n = 2", "note": "In [Ge(C₃H₂O₄)₂(H₂O)₂].", "B3LYP-D4": 1.855}]}]}